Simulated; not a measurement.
{"formula": "GeOF2", "space_group": "Pnna", "property": "orbital make-up of the electronic states", "method": {"name": "r²SCAN+rVV10, with Löwdin's projections of the states", "program": "our DFT code", "known_error": "In our tests on 61 crystals, our DFT code and VASP agreed within 0.05 eV on a centre and 1 point on a share nine times in ten, but another choice of orbitals often changes a share by 10 to 60% of itself, and typically moves a centre by 0.1 eV, or by 0.3 for an early metal's d and 0.7 for a metal's p."}, "notes": ["Our DFT code projects the states on free atoms' orbitals, made orthogonal by Löwdin's method, and our own script averages over energy, so counts and shares are approximate.", "A shell's centre is the mean energy of the middle 80% of its filled states, over all its element's atoms, and its marks are the means around their 10% and 90% points. Its count includes its share of the bonds, so a formally empty shell has one too.", "What a shell has below the lowest energy that is counted, as in the 2s bands of N, O and F, is left out, so its count can be short.", "Energies are from the valence-band top, and states are counted down to −12 eV, or −17 for Ge 4s. A shell may have gaps between its marks, so its centre is a mean and needn't be a level. Weight in a distant band can pull a mark far out, and the centre too.", "The shares of the highest filled and the lowest empty state are means over any states that are degenerate with them. Those within 0.3 eV can differ, since a flatter band nearby can outweigh that state.", "The rest of the states lies in shells that aren't named, such as most elements' outer s, or in no orbital, as between the atoms.", "The remaining notes are on the crystal's structure and ground state.", "The gap of a halide in r²SCAN+rVV10 is typically 25 to 35% too narrow, by our tests."], "caution": "The crystal's structure or ground state is in some doubt; see the notes after the results.", "structure": {"cell": {"a": 4.256, "b": 4.55, "c": 11.732}, "sites": [["Ge", "4c", 0.25, 0, 0.1655], ["O", "4d", 0.0433, 0.25, 0.25], ["F", "8e", -0.0048, 0.6994, 0.4148]], "relaxed_in": "r²SCAN+rVV10", "starting_structure": "a calculated one from the Alexandria database"}, "values": {"filled_shells": {"Ge 4s": {"electrons_per_atom": 0.5, "centre_eV": -6.78, "lower_mark_eV": -7.5, "upper_mark_eV": -5.1}, "Ge 4p": {"electrons_per_atom": 0.8, "centre_eV": -3.65, "lower_mark_eV": -5.0, "upper_mark_eV": -1.9}, "O 2p": {"electrons_per_atom": 5.0, "centre_eV": -1.68, "lower_mark_eV": -5.6, "upper_mark_eV": -0.1}, "F 2p": {"electrons_per_atom": 5.5, "centre_eV": -2.45, "lower_mark_eV": -4.6, "upper_mark_eV": -1.2}}, "shares_within_0.3_eV_of_the_valence_band_top_percent": {"O 2p": 92, "F 2p": 6, "Ge 4p": 1, "the rest": 1}, "shares_within_0.3_eV_of_the_conduction_band_bottom_percent": {"Ge 4s": 58, "F 2p": 14, "O 2p": 10, "Ge 4p": 3, "the rest": 16}, "shares_of_the_highest_filled_state_percent": {"O 2p": 95, "F 2p": 3, "Ge 4p": 1, "the rest": 1}, "shares_of_the_lowest_empty_state_percent": {"Ge 4s": 60, "F 2p": 14, "O 2p": 9, "the rest": 16}}, "ground_state": {"method": "r²SCAN+rVV10", "program": "our DFT code", "energy_above_hull_meV_per_atom": 91, "magnetic_order": "none"}, "notes_on_the_results": {"notes": ["The remaining notes are on the crystal's structure and ground state.", "Another structure of this formula, one from our own calculations in space group P2_1/c, whose strongest bonds, judged by their lengths, form layers, lies 82 meV per atom below the crystal."]}, "run_times": {"this_property": ["Our DFT code, r²SCAN+rVV10 single point with density of states (16 atoms, 108 k-points, 780-point k-mesh for the density of states): 20 s on 16 vCPUs (AMD EPYC)."]}}